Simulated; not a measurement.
{"formula": "Sb3AsS6", "space_group": "P2_1/m", "property": "refractive index and optical absorption", "method": {"name": "r²SCAN+rVV10 by independent particles, moved to HSE06's gap, without excitons, local fields, phonons or spin–orbit coupling", "program": "dft", "known_error": "In our tests on 54 crystals with direct gaps over 1.2 eV, it missed the refractive index measured below the gap by 3% on average, while Abbe numbers were about a quarter too high, and absorption near the edge was often only half the measured."}, "notes": ["Local fields would lower the index and the absorption most for light polarised perpendicular to its chains. If p, d or f levels of Sb form a band edge, spin–orbit coupling mixes them, which can brighten a weak or forbidden transition, though not one that parity forbids, and can shrink the spread between polarisations.", "Coordinates of k are in the reciprocal axes of the conventional cell."], "caution": "Some of these results are doubtful; see the notes after them.", "values": {"refractive_index_at_long_wavelengths": 3.45, "electronic_permittivity": 11.9, "refractive_index_at_589_nm": 3.86, "refractive_index_at_589_nm_by_polarisation": {"at 16° from c": 3.18, "at 28° from a": 4.12, "along b": 4.19}, "birefringence_at_long_wavelengths": 0.603, "birefringence_at_589_nm": 1.01, "abbe_number": null, "onset_of_direct_absorption_at_1_per_μm_eV": 1.0, "onset_above_band_gap_eV": 0.17, "onset_of_direct_absorption_at_10_per_μm_eV": 1.73, "direct_absorption_at_589_nm_per_μm": 9.1, "efficiency_of_an_ideal_solar_cell_0.5_μm_thick_by_direct_absorption_percent": 23.2}, "structure": {"cell": {"a": 11.355, "b": 3.761, "c": 11.848, "beta": 102.1}, "sites": [["Sb", "2e", 0.0616, 0.25, 0.1459], ["Sb", "2e", 0.4484, 0.25, 0.6696], ["Sb", "2e", 0.8478, 0.25, 0.4209], ["As", "2e", 0.6818, 0.25, 0.9557], ["S", "2e", 0.1076, 0.25, 0.4256], ["S", "2e", 0.114, 0.25, 0.9549], ["S", "2e", 0.2736, 0.25, 0.7514], ["S", "2e", 0.4476, 0.25, 0.111], ["S", "2e", 0.6315, 0.25, 0.4755], ["S", "2e", 0.7678, 0.25, 0.7962]], "relaxed_in": "r²SCAN+rVV10", "starting_structure": "a calculated one from the Alexandria database"}, "ground_state": {"method": "r²SCAN+rVV10", "program": "dft", "energy_above_hull_meV_per_atom": 73, "magnetic_order": "none"}, "notes_on_the_results": {"notes": ["Every transition is moved up by 0.38 eV, which makes the least direct gap 0.97 eV, as in HSE06. The band gap in HSE06 is 0.83 eV, and without phonons nothing is absorbed between the two.", "The transition across r²SCAN+rVV10's least direct gap, at a point near k = (0.25, 0, 0), is weak: its Kane energy 2|p|²/m is 0.19 eV, as a mean over polarisations. The first transition at that point whose mean Kane energy is 1 eV or more lies 1.64 eV higher.", "Some polarisation reaches 1 per μm at 0.97 eV, and at 1.35 eV all of them do, a spread of 0.38 eV. The first polarisation lies at 45° from a and the last along b, 90° apart.", "Up to 8 eV, the mean ε₂, smoothed, has peaks of 3.9 at 1.8 eV and 17 at 4.1 eV.", "Light of 589 nm lies above the direct gap, so the index there is the real part of a complex one, which we haven't tested and which can change fast with the wavelength. The mean index rises by 0.4723 from 656 to 486 nm, for an Abbe number of 6.1, which doesn't count, since the crystal absorbs at or near those wavelengths.", "Sunlight (AM1.5G) offers 52.7 mA/cm² above the band gap of 0.83 eV, of which a film 500 nm thick on a mirror, with no reflection at its front, absorbs 46.1 by direct transitions. With only the radiative loss of a perfect absorber with that gap, a film's efficiency would be 23.2%.", "The onsets share the error of HSE06's gap. In our tests on 27 semiconductors to which it gave under 1 eV, HSE06 missed the measured gap by 0.2 eV on average.", "The remaining notes are on the crystal's structure and ground state.", "The crystal's relaxation moved far from the starting structure.", "Started from a learned potential's guess instead, DFT relaxes the crystal into another form, with space group P2_1/m and 25.17 Å³ per atom, which is 9 meV per atom lower.", "Another structure of this formula, one from the Materials Project in space group Pmc2_1, lies 52 meV per atom below the crystal.", "In r²SCAN+rVV10, a gap as narrow as this crystal's is often half the real one, or less."]}, "run_times": {"this_property": ["HSE06 single point with band energies (20 atoms, 36 k-points, bands at 6 k-points): 65 s on 32 vCPUs (AMD EPYC).", "r²SCAN+rVV10 single point with independent-particle optics, 2 runs (20 atoms, 60 k-points): 22 s (1 k-point for the optics, 30 empty bands) and 7.2 min (91 empty bands) on 16 vCPUs (AMD EPYC).", "Together these used 2.6 vCPU-hours."]}}